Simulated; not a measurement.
{"title": "Infrared bands before and after a step. Ligand exchange on a hydrogen-ended face, on diamond(111), with one H on each top C atom: Hf(NMe₂)₄ binds at C–H and loses NMe₂ as HNMe₂", "sort": "ligand exchange on a hydrogen-ended face", "process": "Steps of this sort occur in a precursor's half-cycle of atomic layer deposition. These molecules and this surface are one of many combinations that were calculated for comparison, and need not be a working process.", "equation": "C–H* + Hf(NMe₂)₄ → C–Hf(NMe₂)₃* + HNMe₂", "notation": "A star marks what is bound to the surface. NMe₂ is dimethylamido.", "surface": "diamond(111), with one H on each top C atom", "molecules": ["Hf(NMe₂)₄, tetrakis(dimethylamido)hafnium (TDMAH)", "HNMe₂, dimethylamine"], "series": [{"series": "on several surfaces: Hf(NMe₂)₄ binds at X–H and loses NMe₂ as HNMe₂", "what_changes": "the surface", "here": "diamond(111), with one H on each top C atom"}, {"series": "on diamond(111), with one H on each top C atom: M(NMe₂)₄ binds at C–H and loses NMe₂ as HNMe₂", "what_changes": "the central atom M", "here": "Hf"}, {"series": "on diamond(111), with one H on each top C atom: HfL₄ binds at C–H and loses L as HL", "what_changes": "the ligand L", "here": "NMe₂"}], "method": {"structures": "The slab was cut from the bulk crystal, with 3 bilayers and an H-capped back. The lowest bilayer and its H are held. The cell has r²SCAN+rVV10's own lattice constants. A learned potential (or in a few steps a rule) proposed the step's product, and r²SCAN+rVV10 in our DFT code relaxed it and the surface before the step. Lower forms may exist. The periodic cell is 10.06 by 10.06 Å at 120°, with about 10 Å of vacuum along z. For this record each method relaxed all but the 48 held atoms again, in that same cell, by our quasi-Newton optimiser on VASP's forces, to 0.015 eV/Å unless a doubt says otherwise.", "dft": "Plane-wave PAW DFT in VASP 6.6.1, with a cutoff of 520 eV, a 2×2 mesh of k-points shifted from Γ by 0.5 and 0.5 of a step, Gaussian smearing of 0.01 eV, a dipole correction, and no spin unless a note says so. A value is r²SCAN+rVV10's unless it names another method.", "vibrations": "Each method's force constants are from central differences of its forces, at ±0.03 Å, or ±0.015 Å for an H on C, N, O, F or another H. Only the atoms whose positions are listed move: the added and the reacting groups, some other groups whose bond to H the step stretches, shortens or turns, and some of the atoms that hold them. The others are held in place, and atoms that a translation of the slab relates share their constants.", "bands": "A band gathers nearby modes with one assignment, and gives their summed intensity and their mean wavenumber, weighted by the intensities of r²SCAN+rVV10's modes. Another method's modes, and those with every moving H replaced by D, are matched by overlap, and left out where that is poor. Modes under 300 cm⁻¹ aren't given, nor the slab's own, nor most that are dark because like groups move out of phase. A band's coupling is the kinetic energy that the held neighbours would have as free masses, as a share of its own. It's stated from 4%, where the band is less sure, and the band is left out from 8%, or from 30% for a ligand's own motion. Some that are given still lie among the slab's own phonons, and would mix with them.", "assignments": "Our code makes the assignments, by each bond's share of the potential energy and the bends' kinetic energies. Shares are rough for bends, and for bonds in a ring or a bridge, so a name with a share under half is unsure too. “On” lists a group's bonded neighbours, and a dash says nothing of a bond's order. Symmetric and antisymmetric compare a bridge's bonds to like atoms, and otherwise the like bonds of the atom that is named first. A skeletal bend changes the directions of the named atom's bonds to heavy atoms. Its share is scaled down above 1100 cm⁻¹, where such motion is mostly recoil. A force constant is the Cartesian one between the bond's two atoms, along the bond, and not a valence one.", "intensities": "An intensity is the usual double-harmonic one, per mole of cells, for only the named directions of the field. The normal one is from the slope of the whole cell's dipole, so it includes the slab's screening, and is that for a field in the vacuum. That slope is found from the forces in fields of ±0.1 V/Å. The in-plane one sums both directions, from PBEsol's Born charges by perturbation theory, with no dipole correction. These are rough on so few k-points, and what their sum misses zero by is taken off the slab's own heavy atoms. ", "anharmonicity": "“With anharmonicity” is an estimate for stretches of H, which takes each bond as a Morse oscillator whose exponent is from DFT's forces at ±0.06 Å, with one exponent for all of a carbon's H. It's rough for hydrogen-bonded groups."}, "known_errors": ["Against 31 measured bands of groups on semiconductors, r²SCAN+rVV10's wavenumbers (with anharmonicity for stretches of H, and otherwise harmonic) are a median 0.6% off, or 12 cm⁻¹, with 12 too high. 30 are within 6%, and the worst is 7% off. Of 23 differences of 20 cm⁻¹ or more between like bands, 23 have the right sign, and their median error is 30%. That passed our marks, which were a median of 2.5%, nine in ten within 6%, four signs in five, and differences to 50%.", "Intensities weren't checked on surfaces. In 21 measured bands of 8 small gases, r²SCAN+rVV10's are a median 18% off, and lie between 0.7 and 1.6 times the measured ones, which are themselves unsure by 10 to 20%.", "The former's intensities of over 10 km/mol changed by a median of under 1% (at most 87%).", "The former's intensities of over 10 km/mol changed by a median 3% (at most 25%).", "Wavenumbers are unscaled, and are for this one structure at rest, with its periodic images moving in phase. Overtones, Fermi resonances, line widths, temperature, other conformers and sites, and coupling to groups that are held are all left out."], "before_the_step": {"moving_atoms": "C₅H₅", "modes_given": "15 of 30", "bands": [{"assignment": "C–H stretch of CH on three C", "at": "C83 C90 C94 C95 C96", "modes": 5, "harmonic_per_cm": {"r²SCAN+rVV10": 2929, "rev-vdW-DF2": 2847, "PBEsol": 2866}, "range_per_cm": [2915, 2929], "with_anharmonicity_per_cm": 2793, "harmonic_with_D_per_cm": 2154, "normal_intensity_km_per_mol": {"r²SCAN+rVV10": 73, "rev-vdW-DF2": 65, "PBEsol": 64}, "in_plane_intensity_km_per_mol": {"PBEsol": 0.0}, "bond_Å": {"r²SCAN+rVV10": 1.106, "rev-vdW-DF2": 1.115, "PBEsol": 1.116}, "force_constant_eV_per_Å2": 26.5}, {"assignment": "bend of CH on three C", "at": "C83 C90 C94 C95 C96", "mixed_with": "motion of the slab's own bonds (7%)", "modes": 10, "harmonic_per_cm": {"r²SCAN+rVV10": 1252, "rev-vdW-DF2": 1219, "PBEsol": 1197}, "range_per_cm": [1244, 1292], "harmonic_with_D_per_cm": 1041, "normal_intensity_km_per_mol": {"r²SCAN+rVV10": 0.0, "rev-vdW-DF2": 0.0, "PBEsol": 0.0}}], "agreement": "rev-vdW-DF2's wavenumbers lie a mean 2.7% below r²SCAN+rVV10's. PBEsol's wavenumbers lie a mean 3.3% below r²SCAN+rVV10's.", "positions_Å": "C83 3.77 0.73 10.45; C90 0.00 -1.45 10.45; C94 2.52 -1.45 10.45; C95 1.26 0.73 10.45; C96 0.00 2.90 10.45; H115 3.77 0.73 11.56; H122 0.00 -1.45 11.56; H126 2.52 -1.45 11.56; H127 1.26 0.73 11.56; H128 0.00 2.90 11.56"}, "after_the_step": {"moving_atoms": "HfC₁₁H₂₂N₃", "modes_given": "77 of 111", "bands": [{"assignment": "C–H stretch of CH₃ on N", "at": "C139 C150 C159", "modes": 3, "harmonic_per_cm": {"r²SCAN+rVV10": 3118, "rev-vdW-DF2": 3039, "PBEsol": 3036}, "with_anharmonicity_per_cm": 2988, "harmonic_with_D_per_cm": 2302, "normal_intensity_km_per_mol": {"r²SCAN+rVV10": 0.2, "rev-vdW-DF2": 0.3, "PBEsol": 0.3}, "in_plane_intensity_km_per_mol": {"PBEsol": 24}, "bond_Å": {"r²SCAN+rVV10": 1.09, "rev-vdW-DF2": 1.099, "PBEsol": 1.102}, "force_constant_eV_per_Å2": 30.2}, {"assignment": "antisymmetric C–H stretch of CH₃ on N", "at": "C141 C148 C157", "modes": 3, "harmonic_per_cm": {"r²SCAN+rVV10": 3057, "rev-vdW-DF2": 2978, "PBEsol": 2975}, "with_anharmonicity_per_cm": 2928, "harmonic_with_D_per_cm": 2261, "normal_intensity_km_per_mol": {"r²SCAN+rVV10": 10, "rev-vdW-DF2": 7.8, "PBEsol": 7.1}, "in_plane_intensity_km_per_mol": {"PBEsol": 50}, "bond_Å": {"r²SCAN+rVV10": 1.095, "rev-vdW-DF2": 1.104, "PBEsol": 1.107}, "force_constant_eV_per_Å2": 28.9}, {"assignment": "C–H stretch of CH on three C", "at": "C83 C90 C96", "modes": 3, "harmonic_per_cm": {"r²SCAN+rVV10": 3011, "rev-vdW-DF2": 2931, "PBEsol": 2906}, "with_anharmonicity_per_cm": 2888, "harmonic_with_D_per_cm": 2211, "normal_intensity_km_per_mol": {"r²SCAN+rVV10": 11, "rev-vdW-DF2": 9.8, "PBEsol": 28}, "in_plane_intensity_km_per_mol": {"PBEsol": 3.6}, "bond_Å": {"r²SCAN+rVV10": 1.099, "rev-vdW-DF2": 1.108, "PBEsol": 1.113}, "force_constant_eV_per_Å2": 27.5}, {"assignment": "antisymmetric C–H stretch of CH₃ on N", "modes": 6, "harmonic_per_cm": {"r²SCAN+rVV10": 2966, "rev-vdW-DF2": 2880, "PBEsol": 2893}, "range_per_cm": [2961, 2972], "with_anharmonicity_per_cm": 2836, "harmonic_with_D_per_cm": 2195, "normal_intensity_km_per_mol": {"r²SCAN+rVV10": 160, "rev-vdW-DF2": 160, "PBEsol": 100}, "in_plane_intensity_km_per_mol": {"PBEsol": 85}, "bond_Å": {"r²SCAN+rVV10": 1.102, "rev-vdW-DF2": 1.111, "PBEsol": 1.113}, "force_constant_eV_per_Å2": 27.1}, {"assignment": "symmetric C–H stretch of CH₃ on N", "modes": 6, "harmonic_per_cm": {"r²SCAN+rVV10": 2923, "rev-vdW-DF2": 2844, "PBEsol": 2854}, "range_per_cm": [2919, 2930], "by_field_per_cm": {"normal": 2930, "in_plane": 2922}, "with_anharmonicity_per_cm": 2794, "harmonic_with_D_per_cm": 2101, "normal_intensity_km_per_mol": {"r²SCAN+rVV10": 17, "rev-vdW-DF2": 16, "PBEsol": 32}, "in_plane_intensity_km_per_mol": {"PBEsol": 900}, "bond_Å": {"r²SCAN+rVV10": 1.102, "rev-vdW-DF2": 1.111, "PBEsol": 1.113}, "force_constant_eV_per_Å2": 27.0}, {"assignment": "C–H stretch of CH on three C", "at": "C94", "modes": 1, "harmonic_per_cm": {"r²SCAN+rVV10": 2848, "rev-vdW-DF2": 2771, "PBEsol": 2779}, "with_anharmonicity_per_cm": 2707, "harmonic_with_D_per_cm": 2091, "normal_intensity_km_per_mol": {"r²SCAN+rVV10": 23, "rev-vdW-DF2": 20, "PBEsol": 20}, "in_plane_intensity_km_per_mol": {"PBEsol": 13}, "bond_Å": {"r²SCAN+rVV10": 1.112, "rev-vdW-DF2": 1.121, "PBEsol": 1.123}, "force_constant_eV_per_Å2": 24.5}, {"assignment": "antisymmetric deformation of CH₃ on N", "mixed_with": "umbrella of CH₃ on N (7%)", "modes": 12, "harmonic_per_cm": {"r²SCAN+rVV10": 1473, "rev-vdW-DF2": 1430, "PBEsol": 1408}, "range_per_cm": [1451, 1502], "by_field_per_cm": {"normal": 1466, "in_plane": 1475}, "harmonic_with_D_per_cm": 1061, "normal_intensity_km_per_mol": {"r²SCAN+rVV10": 18, "rev-vdW-DF2": 17, "PBEsol": 17}, "in_plane_intensity_km_per_mol": {"PBEsol": 71}}, {"assignment": "umbrella of CH₃ on N", "mixed_with": "antisymmetric deformation of CH₃ on N (11%)", "modes": 6, "harmonic_per_cm": {"r²SCAN+rVV10": 1440, "rev-vdW-DF2": 1400, "PBEsol": 1371}, "range_per_cm": [1416, 1453], "harmonic_with_D_per_cm": 1090, "normal_intensity_km_per_mol": {"r²SCAN+rVV10": 0.4, "rev-vdW-DF2": 0.1, "PBEsol": 4.8}, "in_plane_intensity_km_per_mol": {"PBEsol": 20}}, {"assignment": "rock of CH₃ on N", "share_percent": 63, "modes": 3, "harmonic_per_cm": {"r²SCAN+rVV10": 1272, "rev-vdW-DF2": 1233, "PBEsol": 1227}}, {"assignment": "bend of CH on three C", "at": "C83 C90 C94 C96", "mixed_with": "motion of the slab's own bonds (7%)", "modes": 8, "harmonic_per_cm": {"r²SCAN+rVV10": 1264, "rev-vdW-DF2": 1228, "PBEsol": 1205}, "range_per_cm": [1228, 1277], "harmonic_with_D_per_cm": 1075, "normal_intensity_km_per_mol": {"r²SCAN+rVV10": 1.4, "rev-vdW-DF2": 1.6, "PBEsol": 0.6}}, {"assignment": "antisymmetric N–C stretch of CH₃ on N", "share_percent": 70, "modes": 3, "harmonic_per_cm": {"r²SCAN+rVV10": 1159, "rev-vdW-DF2": 1133, "PBEsol": 1168}, "range_per_cm": [1154, 1159], "harmonic_with_D_per_cm": 1155, "normal_intensity_km_per_mol": {"r²SCAN+rVV10": 0.7, "rev-vdW-DF2": 1.4, "PBEsol": 4.9}, "bond_Å": {"r²SCAN+rVV10": 1.45, "rev-vdW-DF2": 1.455, "PBEsol": 1.445}, "force_constant_eV_per_Å2": 20.0}, {"assignment": "rock of CH₃ on N", "share_percent": 74, "modes": 3, "harmonic_per_cm": {"r²SCAN+rVV10": 1143, "rev-vdW-DF2": 1110, "PBEsol": 1099}, "harmonic_with_D_per_cm": 921}, {"assignment": "rock of CH₃ on N", "mixed_with": "antisymmetric N–C stretch of CH₃ on N (11%)", "modes": 6, "harmonic_per_cm": {"r²SCAN+rVV10": 1076, "rev-vdW-DF2": 1045, "PBEsol": 1037}, "range_per_cm": [1075, 1095], "harmonic_with_D_per_cm": 828, "normal_intensity_km_per_mol": {"r²SCAN+rVV10": 1.3, "rev-vdW-DF2": 1.1, "PBEsol": 0.4}}, {"assignment": "symmetric N–C stretch of CH₃ on N", "share_percent": 56, "mixed_with": "motion of the slab's own bonds (18%)", "coupling_percent": 5, "modes": 4, "harmonic_per_cm": {"r²SCAN+rVV10": 966, "rev-vdW-DF2": 945, "PBEsol": 960}, "range_per_cm": [963, 988], "by_field_per_cm": {"normal": 988, "in_plane": 965}, "harmonic_with_D_per_cm": 852, "bond_Å": {"r²SCAN+rVV10": 1.45, "rev-vdW-DF2": 1.455, "PBEsol": 1.444}, "force_constant_eV_per_Å2": 20.0}, {"assignment": "torsion of CH₃ on N", "at": "C141 C148 C157", "share_percent": 72, "modes": 3, "harmonic_per_cm": {"r²SCAN+rVV10": 373, "rev-vdW-DF2": 359, "PBEsol": 338}, "range_per_cm": [366, 378], "by_field_per_cm": {"normal": 366, "in_plane": 377}}, {"assignment": "skeletal bend at N on two C and Hf", "at": "N140 N149 N158", "share_percent": 24, "mixed_with": "skeletal bend at Hf on C and three N (24%); symmetric Hf–N stretch of N on two C and Hf (21%)", "modes": 1, "harmonic_per_cm": {"r²SCAN+rVV10": 325, "rev-vdW-DF2": 315, "PBEsol": 312}, "harmonic_with_D_per_cm": 284, "in_plane_intensity_km_per_mol": {"PBEsol": 0.0}}, {"assignment": "antisymmetric Hf–N stretch of N on two C and Hf", "at": "N140 N149 N158", "share_percent": 30, "mixed_with": "torsion of CH₃ on N (23%); skeletal bend at N on two C and Hf (21%)", "coupling_percent": 4, "modes": 2, "harmonic_per_cm": {"r²SCAN+rVV10": 303, "rev-vdW-DF2": 297, "PBEsol": 291}, "normal_intensity_km_per_mol": {"r²SCAN+rVV10": 1.5, "rev-vdW-DF2": 0.0, "PBEsol": 0.0}, "bond_Å": {"r²SCAN+rVV10": 2.036, "rev-vdW-DF2": 2.047, "PBEsol": 2.034}, "force_constant_eV_per_Å2": 17.7}, {"assignment": "torsion of CH₃ on N", "at": "C141 C148", "share_percent": 40, "mixed_with": "skeletal bend at Hf on C and three N (24%); Hf–N stretch of N on two C and Hf (19%)", "coupling_percent": 6, "modes": 1, "harmonic_per_cm": {"r²SCAN+rVV10": 301, "rev-vdW-DF2": 291, "PBEsol": 286}, "in_plane_intensity_km_per_mol": {"PBEsol": 0.0}}], "agreement": "rev-vdW-DF2's wavenumbers lie a mean 2.8% below r²SCAN+rVV10's, and it agrees on the order of 33 of 33 pairs of bands 20 to 200 cm⁻¹ apart. PBEsol's wavenumbers lie a mean 3.5% below r²SCAN+rVV10's, and it agrees on the order of 33 of 33 pairs of bands 20 to 200 cm⁻¹ apart."}, "difference_spectrum": {"about": "r²SCAN+rVV10's harmonic spectrum of the moving groups alone, after the step less before, for a field along the normal, with Gaussian lines 20 cm⁻¹ wide at half height. These are its largest peaks above 1030 cm⁻¹ that come from the bands given, each as the km/mol of one line of the same height. A band that only shifts makes a loss beside a gain, though one of the two can be too low or too weak to be listed. Gases aren't included. Nor are any groups that were held, whose intensities can change by as much or more, as an adsorbate screens or turns them.", "peaks": [{"per_cm": 3057, "mostly": "antisymmetric C–H stretch of CH₃ on N"}, {"per_cm": 3011, "mostly": "C–H stretch of CH on three C"}, {"per_cm": 2967, "mostly": "antisymmetric C–H stretch of CH₃ on N"}, {"per_cm": 2929, "loss": 54, "mostly": "C–H stretch of CH on three C"}, {"per_cm": 2848, "gain": 23, "mostly": "C–H stretch of CH on three C"}, {"per_cm": 1501, "gain": 1.3, "mostly": "antisymmetric deformation of CH₃ on N"}, {"per_cm": 1462, "gain": 16, "mostly": "antisymmetric deformation of CH₃ on N"}, {"per_cm": 1274, "mostly": "rock of CH₃ on N"}, {"per_cm": 1143, "mostly": "rock of CH₃ on N"}, {"per_cm": 1076, "gain": 1.3, "mostly": "rock of CH₃ on N"}], "held_groups": "By PBEsol's forces in fields of ±0.1 V/Å, and with each bond as a local mode, the held bonds' stretches' summed normal intensity goes from 140 to 124 km/mol for 11 C–H."}, "run_times": ["r²SCAN+rVV10 relaxation in VASP, after a rough warm-up in PBEsol, 2 runs (128 to 155 atoms): 728 to 1,090 s each on 32 vCPUs (AMD EPYC).", "r²SCAN+rVV10 force constants and dipole derivatives by finite differences in VASP, after a rough warm-up in PBEsol, 12 runs (128 to 155 atoms): 1,408 to 9,740 s each on 32 vCPUs (AMD EPYC, Intel Xeon).", "r²SCAN+rVV10 forces in two fields along the normal in VASP, after a rough warm-up in PBEsol, 2 runs (128 to 155 atoms): 583 to 951 s each on 32 vCPUs (AMD EPYC, Intel Xeon).", "rev-vdW-DF2 relaxation in VASP, after a rough warm-up in PBEsol, 2 runs (128 to 155 atoms): 688 to 1,293 s each on 16 vCPUs (AMD EPYC).", "rev-vdW-DF2 force constants and dipole derivatives by finite differences in VASP, after a rough warm-up in PBEsol, 7 runs (128 to 155 atoms): 2,037 to 10,461 s each on 16 vCPUs (AMD EPYC).", "rev-vdW-DF2 forces in two fields along the normal in VASP, after a rough warm-up in PBEsol, 2 runs (128 to 155 atoms): 566 to 1,012 s each on 16 vCPUs (AMD EPYC).", "PBEsol relaxation in VASP, after a rough warm-up in PBEsol, 2 runs (128 to 155 atoms): 363 to 1,259 s each on 16 vCPUs (AMD EPYC, Intel Xeon).", "PBEsol force constants and dipole derivatives by finite differences in VASP, after a rough warm-up in PBEsol, 7 runs (128 to 155 atoms): 1,456 to 8,267 s each on 16 vCPUs (AMD EPYC).", "PBEsol Born charges by perturbation theory in VASP, after a rough warm-up in PBEsol, 2 runs (128 to 155 atoms): 1,816 to 7,999 s each on 16 vCPUs (AMD EPYC).", "PBEsol forces in two fields along the normal in VASP, after a rough warm-up in PBEsol, 2 runs (128 to 155 atoms): 400 to 795 s each on 16 vCPUs (AMD EPYC, Intel Xeon)."]}